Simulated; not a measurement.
{"formula": "CdBeS2", "space_group": "Pmc2_1", "property": "band gap under pressure", "method": {"name": "r²SCAN, from cells of slightly less and more volume with the shape and atoms relaxed, at 0 K", "program": "dft", "known_error": "In our tests of r²SCAN on nine mostly stiff crystals without moments, the gap's dE/d ln V was on average 1.0 eV from the measured one and its dE/dP 7 meV per GPa, though a soft crystal's error per GPa can be many times that."}, "notes": ["The remaining notes are on the crystal's structure and ground state.", "The gap in r²SCAN is typically 20 to 30% too narrow, by our tests."], "values": {"gap_slope_with_pressure_meV_per_GPa": 32.3, "gap_slope_with_log_volume_eV": -2.39, "least_direct_gap_slope_with_log_volume_eV": -2.39, "hydrostatic_bulk_modulus_GPa": 74.0}, "structure": {"cell": {"a": 3.695, "b": 6.698, "c": 6.224}, "sites": [["Cd", "2a", 0, 0.1755, 0], ["Be", "2b", 0.5, 0.3453, 0.4942], ["S", "2a", 0, 0.193, 0.4058], ["S", "2b", 0.5, 0.3787, 0.8335]], "relaxed_in": "r²SCAN", "starting_structure": "a calculated one from the Alexandria database"}, "ground_state": {"method": "r²SCAN", "program": "dft", "energy_above_hull_meV_per_atom": 63, "band_gap_eV": 2.7, "magnetic_order": "none"}, "notes_on_the_results": {"notes": ["With 2% less and more volume (steps of 0.02 in ln V), and the shape and atoms relaxed, the pressure changes by +1.54 and −1.42 GPa, which is a bulk modulus of 74.0 GPa. Each 1% of volume changes a by 0.46%, b by 0.27% and c by 0.28%.", "The r²SCAN gap changes by +47 meV when squeezed and by −49 meV when stretched, so dE/d ln V is −2.39 eV and dE/dP is 32.3 meV per GPa.", "The gap stays direct, so the least direct gap has nearly the same slope."]}, "run_times": {"this_property": ["r²SCAN relaxation in a fixed cell, 6 runs (8 atoms, 250 k-points): from 7 s (2 steps) to 10 s (4 steps) on 16 vCPUs (AMD EPYC), summing to 51 s.", "r²SCAN single point with band energies, 3 runs (8 atoms, 60 k-points, bands at 35 k-points): 5 s each on 4 vCPUs (AMD EPYC), summing to 15 s.", "Together these used 15 vCPU-minutes."]}}